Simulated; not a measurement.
{"formula": "Cu2InAlS4", "space_group": "I-4", "property": "lattice thermal conductivity", "of": {"temperature_K": 600}, "method": {"name": "the phonons' Boltzmann equation with three-phonon, four-phonon and isotope scattering, and wave-like tunnelling between branches, on forces from r²SCAN", "program": "The DFT code, phono3py 4.13 and FourPhonon 1.3, with our own scripts for the force constants", "known_error": "In our tests near 300 K, some in PBEsol, crystals that were too anharmonic for this method or had imaginary modes came out at 0.3 to 4 times the measured value."}, "notes": ["In and Al are ordered here on sites with like surroundings, over which a real sample may mix them at random. The conductivity is the ordered model's. Scattering by disorder is left out, so the disordered alloy's may be several times lower, above all where it mixes unlike masses.", "An element's sites are numbered in the order in which the structure lists them.", "Wavevectors q are in the reciprocal axes of the conventional cell.", "The remaining notes are on the crystal's structure and ground state.", "r²SCAN puts Cu's and Ag's filled d levels too high, so such a compound's gap is typically 0.6 to 1.1 eV too narrow, and can close."], "caution": "Some of these results are doubtful; see the notes after them.", "values": {"conductivity_W_per_m_K": null}, "structure": {"cell": {"a": 5.406, "c": 10.805}, "sites": [["Cu", "2a", 0, 0, 0], ["Cu", "2c", 0, 0.5, 0.25], ["In", "2b", 0, 0, 0.5], ["Al", "2d", 0, 0.5, 0.75], ["S", "8g", 0.2319, 0.2399, 0.8674]], "relaxed_in": "r²SCAN", "starting_structure": "a calculated one from the Materials Project"}, "ground_state": {"method": "r²SCAN", "program": "dft", "energy_above_hull_meV_per_atom": 5, "magnetic_order": "none"}, "notes_on_the_results": {"notes": ["The conductivity isn't settled, since at 600 K the calculated widths of its phonons are on average 8.2% of their frequencies, and we trust this perturbation theory only up to 8%. The fitted force constants give no imaginary phonon.", "The solution itself came to 2.76 W/(m K), as a mean over directions. That and the figures below may be far off, and count as no values. In our tests, crystals that were too anharmonic mostly came out at 0.4 to 0.9 times their measured conductivities, but CuI at 4 times. The force constants were fitted to the forces in 178 randomly displaced supercells, with Born charges found by perturbation theory with r²SCAN.", "By direction, the solution came to 2.84 W/(m K) in the plane of a and b, and 2.60 along c.", "The heat capacity is 2.04 MJ/(m³ K). In displacements as large as classical thermal motion's, the cubic forces are 29% of the harmonic ones. The strongest bonds set that figure, which says little of a loosely held atom. Over all the modes, most of which carry little heat, the phonons' widths are on average 8.2% of their frequencies. Four-phonon collisions make 26% of the scattering of those that carry the heat.", "Half of the heat is carried by phonons below 35 cm⁻¹, and nine tenths below 59, in a spectrum that reaches 450 and whose widest gap runs from 355 to 412. Half is carried by free paths of over 68 nm, in modes that hold 0.35% of the heat capacity. Half is carried by phonons that are faster than 2.6 km/s, and half by those that live longer than 23 ps. These medians follow whichever modes still carry the heat, so more scattering can raise them.", "By frequency, 20% of the heat is carried below 20 cm⁻¹, and from there, in steps of 10 cm⁻¹, the shares are 19, 19, 21, 12 and 5%, with 4% above 70. By branch, counted from the lowest at each wavevector, the first 6 carry 41, 34, 20, 0, 1 and 1%, and the other 18 together 2%.", "These are the 8 modes with the largest shares of the heat on this mesh of 1,210 wavevectors, each with its number of equivalent wavevectors, its frequency, speed and lifetime, and their joint share: branch 3 at q = (1/11, 0, 0), ×4, 28 cm⁻¹, 4.9 km/s, 40 ps, 5.8%; branch 2 at q = (1/11, 0, 0), ×4, 18 cm⁻¹, 3.1 km/s, 99 ps, 5.5%; branch 3 at q = (1/11, 0, 1/5), ×8, 45 cm⁻¹, 5.0 km/s, 17 ps, 4.6%; branch 1 at q = (1/11, 0, 1/5), ×8, 17 cm⁻¹, 2.0 km/s, 93 ps, 4.3%; branch 1 at q = (1/11, 0, 0), ×4, 17 cm⁻¹, 2.9 km/s, 72 ps, 3.6%; branch 1 at q = (1/11, 1/11, 1/5), ×8, 24 cm⁻¹, 2.3 km/s, 57 ps, 3.0%; branch 3 at q = (0, 0, 1/5), ×2, 31 cm⁻¹, 4.9 km/s, 34 ps, 2.8%; branch 2 at q = (1/11, 0, 1/5), ×8, 27 cm⁻¹, 3.1 km/s, 27 ps, 2.7%. The modes nearest Γ also stand for the longer waves that the mesh misses, so their shares, and those of the lowest frequencies, depend on the mesh. The four-phonon rates are sampled at random, so the lifetime and share of a mode that is scattered mostly that way can be far off.", "It would be 35% higher without four-phonon scattering, the same with one isotope of each element, and the same by relaxation times. Tunnelling between modes gives 7% of it, or 0.21 W/(m K), which is left out of the shares of the heat above. Our own correction for the longest sound waves, which phono3py's mesh samples poorly, gives 16% of the conductivity. In grains of 100 nm, whose walls scatter every phonon, it is 1.63 W/(m K), or 59% as much. Of the heat in those grains, tunnelling aside, half is carried below 44 cm⁻¹ and nine tenths below 64, and the lowest three branches carry 93%. With the bulk crystal's tunnelling, the conductivity within such a grain is 1.67 W/(m K) along a, 1.67 along b and 1.53 along c. Tunnelling isn't calculated again for the mean values without four-phonon scattering, with one isotope of each element and in grains, but is held at 0.21 W/(m K).", "By the fitted force constants, the lowest optical mode at Γ is 75 cm⁻¹, moving the atoms mostly perpendicular to c, with 70% of its kinetic energy on Cu (47% on Cu2 and 23% on Cu1), 15% on In and 14% on S; and the lowest mode of the waves that double the cell, at q = (1/2, 1/2, 0), is 60 cm⁻¹, moving the atoms mostly perpendicular to c, with 45% of its kinetic energy on In, 36% on Cu (36% on Cu1) and 18% on S.", "At 600 K its phonons are strongly damped. Heat then also shifts their frequencies, which is left out, and can change the value by a third or more.", "A separate calculation of its harmonic spectrum, by frozen waves, found no imaginary mode at its own wavevectors."]}, "run_times": {"this_property": ["Drawing of randomly displaced supercells: 2 s on 4 vCPUs (AMD EPYC).", "r²SCAN single point, 78 runs: from 8 s (40 atoms, 9 k-points) to 18 s (40 atoms, 24 k-points) on 16 vCPUs (AMD EPYC), summing to 15 min.", "r²SCAN single point, 104 runs: from 12 s (24 atoms, 12 k-points) to 30 s (32 atoms, 12 k-points) on 4 vCPUs (AMD EPYC), summing to 37 min.", "r²SCAN DFPT permittivity and Born charges with their ground state (8 atoms, 128 k-points, further k-points of its own for the field's response): 34 s on 16 vCPUs (AMD EPYC).", "phono3py and FourPhonon, phonon Boltzmann transport with three-phonon scattering and randomly sampled four-phonon processes, after a fit of force constants to given forces (8 atoms, 1,210 three-phonon q-points): 3.8 min on 16 vCPUs (AMD EPYC).", "Together these used 7.6 vCPU-hours."]}}